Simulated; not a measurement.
{"formula": "C32H30Mn2N2O10", "space_group": "P-1", "property": "magnetocrystalline anisotropy and orbital moments", "method": {"name": "r²SCAN with spin–orbit coupling, in the projected form, by second variation", "program": "dft", "known_error": "On insulators with first-row d³ or high-spin d⁵ ions in our tests, it missed the measured anisotropy by up to 0.35 meV per magnetic atom. On eight of those in the DFT code, second variation missed by up to 0.13 meV, which was half of that crystal's measured value, and gave the wrong sign for one with a tiny anisotropy. r²SCAN has no unique form for spins that can tilt. On 60 random magnets with small cells, in the DFT code but with older PAW data and coarser k-meshes, the spin–orbit part in its multicollinear form, which we trust less, differed from the projected form's by a median of 21%, and had the other sign for 6. In the projected form, second variation came within 10% of self-consistent runs for 56 of the 58 of those that had both."}, "notes": ["The anisotropy is for 0 K, and includes the dipolar energy.", "The remaining notes are on the crystal's structure and ground state.", "Without a U, the gap in r²SCAN+rVV10 of a compound with moments on an open d shell can be several times too narrow.", "r²SCAN+rVV10 can choose the wrong magnetic order, or give one to a crystal that really has none."], "structure": {"cell": {"a": 7.583, "b": 8.044, "c": 13.538, "alpha": 77.2, "beta": 74.75, "gamma": 63.5}, "sites": [["N", "2i", 0.0095, 0.1389, 0.3007], ["H", "2i", 0.0782, 0.4601, 0.5956], ["H", "2i", 0.1258, 0.3643, 0.937], ["H", "2i", 0.148, 0.9077, 0.7853], ["H", "2i", 0.1176, 0.0342, 0.0594], ["H", "2i", 0.1915, 0.3865, 0.7458], ["H", "2i", 0.1765, 0.4773, 0.4075], ["H", "2i", 0.2017, 0.6315, 0.9627], ["H", "2i", 0.1923, 0.1801, 0.3734], ["H", "2i", 0.3485, 0.7401, 0.3006], ["H", "2i", 0.3798, 0.9516, 0.9444], ["H", "2i", 0.4491, 0.6226, 0.0539], ["H", "2i", 0.4013, 0.1573, 0.568], ["H", "2i", 0.4706, 0.131, 0.2258], ["H", "2i", 0.4544, 0.3179, 0.5845], ["H", "2i", 0.4658, 0.348, 0.8052], ["Mn", "2i", 0.241, 0.8323, 0.5637], ["C", "2i", -0.0078, 0.0994, 0.2132], ["C", "2i", 0.0143, 0.3719, 0.8977], ["C", "2i", 0.0172, 0.2368, 0.5751], ["C", "2i", 0.0522, 0.3821, 0.7908], ["C", "2i", 0.0446, 0.585, 0.3781], ["C", "2i", 0.0888, 0.6079, 0.2615], ["C", "2i", 0.1418, 0.0671, 0.1267], ["C", "2i", 0.1687, 0.6258, 0.0462], ["C", "2i", 0.18, 0.1495, 0.3021], ["C", "2i", 0.2702, 0.6132, 0.2045], ["C", "2i", 0.3082, 0.6192, 0.0976], ["C", "2i", 0.3225, 0.0738, 0.1285], ["C", "2i", 0.3376, 0.1194, 0.2188], ["C", "2i", 0.4188, 0.6231, 0.2547], ["C", "2i", 0.4681, 0.5495, 0.6772], ["C", "2i", 0.4935, 0.0308, 0.0438], ["O", "2i", 0.1074, 0.7788, 0.4632], ["O", "2i", 0.1931, 0.1104, 0.5779], ["O", "2i", 0.378, 0.5276, 0.6169], ["O", "2i", 0.4559, 0.708, 0.6821], ["O", "2i", 0.487, 0.8085, 0.438]], "relaxed_in": "r²SCAN+rVV10", "starting_structure": "a measured one from the Crystallography Open Database"}, "values": {"anisotropy_constant_MJ_per_m3": 0.012, "anisotropy_energy_meV_per_magnetic_atom": 0.026, "easy_axis": "[1 0.07 −0.61]", "hard_axis": "[1 −0.89 0.33]", "direction_is_clear_of_the_known_error": false}, "ground_state": {"method": "r²SCAN+rVV10", "program": "dft", "energy_above_hull_meV_per_atom": 156, "magnetic_order": "antiferromagnetic"}, "notes_on_the_results": {"notes": ["In the calculated order, spins are opposed in all of the Mn–Mn pairs at 4.01 Å and in all at 5.36 Å. The real crystal's pattern can be another.", "Spin–orbit coupling is added to the collinear state by second variation. In r²SCAN the spin moments within atomic spheres are Mn ±4.18 μB. Without spin–orbit coupling, and on a rough k-mesh, the gap is about 1.0 eV.", "The easiest direction comes out as [1 0.07 −0.61]. Spins along [0.11 1 0.26] cost 0.0257 meV per magnetic atom more, and along [1 −0.89 0.33], the hardest, 0.0667. The barrier between the first two is K = 0.0117 MJ/m³. K is less than semilocal functionals usually miss by in an insulator, so which direction is easier isn't settled.", "In meV per magnetic atom, the energy along [0.11 1 0.26] less that along [1 0.07 −0.61] is made of +0.0263 from spin–orbit coupling in second variation and −0.0005 from the dipolar fields between the atoms (without a sample's shape). Half the change in each element's spin–orbit energy is N +0.0014, H +0.0000, Mn +0.0266, C +0.0002, O −0.0018. That splits what two elements cause together equally between them, and would add up to the first part if second order were exact.", "Orbital moments projected on orthogonalised (Löwdin) atomic orbitals are all under 0.002 μB.", "The dipolar part is summed over the spin density of the run without spin–orbit coupling. It leaves out each atom's field on itself, taking an atom to be all the points that lie nearest to it. With touching spheres as the atoms, it would be +0.0008 meV per magnetic atom, in place of −0.0005.", "In its projected form, r²SCAN sees the spin density only along the direction that is being tested, so a tilt of the spins away from that direction has no exchange field.", "The finest k-mesh has 144 points, with a smearing of 0.05 eV. The directions are compared by their free energies at that smearing. The PAW data and the cutoff, of 594 eV, are the defaults of the DFT code.", "The remaining notes are on the crystal's structure and ground state.", "Its volume ends 6% smaller than in the measured structure from which it began. The calculation leaves out thermal and zero-point expansion."]}, "run_times": {"this_property": ["r²SCAN single point (76 atoms, 18 k-points, spin-polarised): 1.7 min on 8 vCPUs (Intel Xeon).", "NumPy and SciPy, dipolar sum over the spin density: 1.7 min on 8 vCPUs (Intel Xeon).", "r²SCAN single point with force-theorem magnetic anisotropy, continued from the converged state, 2 runs (76 atoms, 18 k-points, spin-polarised): 1.9 min and 9.3 min (144-point k-mesh for the non-self-consistent bands) on 8 vCPUs (Intel Xeon).", "Together these used 2.0 vCPU-hours."]}}